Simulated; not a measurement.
{"series": "Knocking the modifier's own atom off bare Mo(100), along the normal (12 in the cell, or 15.2 per nm²)", "what_changes": "the modifier, and with it the site", "about": "These values are gathered from the members' own records, and the series may have further members that aren't given here. A pair of members is compared in the methods that have both. The methods disagree on it if two put it in opposite orders, each by more than any stated margin, and it's otherwise too close to tell if one is within that margin. Signs are counted likewise. A percentage is null where the mean size is within the margin. Agreement between methods doesn't show that they're right.", "quantities": [{"quantity": "the least kick that takes it off, in eV", "methods_and_checks": ["Molecular dynamics in r²SCAN in VASP, on few k-points, with each threshold found to within 3%. Where surfaces are compared, each has one site, chosen for its few bonds to the host, and beside a foreign atom if any is. It needn't be the easiest site. A group's atoms all get the same velocity, and the threshold for a recoil of just one of them could be quite different. A sample was searched again in other functionals. Three thresholds in r²SCAN were checked against electron-beam damage. A threshold's largest part is the energy to free an atom, which was checked by 24 elements' cohesive energies, without zero-point or spin–orbit terms. In r²SCAN those are a mean of 0.36 eV (6%) off, and the differences between elements 0.51 eV (25%), of which 94% have the right sign. The three thresholds meet the marks that were set beforehand, but those differences miss theirs, of 20%, so a comparison between elemental solids is rough."], "members": [{"member": "added Cl: Cl from atom 61, with 1 bond to Mo", "note": "Every kick down to 2.722 eV took the Cl off, the weaker ones as MoCl₄. The three under that, down to 2.139 eV, were stopped as the Cl swung back, though that whole molecule was still rising, with 0.3 eV or more, so it would probably have left too. No weaker kick was tried."}, {"member": "added F: F from atom 56, with 2 bonds to Mo", "r²SCAN": 4.82}, {"member": "added N: N from atom 63, with 3 bonds to Mo", "r²SCAN": 8.08}, {"member": "added S: S from atom 58, with 3 bonds to Mo", "r²SCAN": 6.2}]}, {"quantity": "the frozen removal energy, in eV", "methods_and_checks": ["In VASP, on few k-points. The energy to take the kicked atoms far away with every atom frozen, theirs and the slab's, as single points on the r²SCAN structure. The slab and the free atoms are each neutral, and each the lowest that a few starting spins led to. The other methods start from r²SCAN's electronic states, and only rVV10 has long-range dispersion. Nothing relaxes, so it's more than a desorption energy. It can't be measured."], "members": [{"member": "added Cl: Cl from atom 61, with 1 bond to Mo", "r²SCAN": 3.85, "r²SCAN+rVV10": 3.93, "PBEsol": 4.23, "RPBE": 3.63}, {"member": "added F: F from atom 56, with 2 bonds to Mo", "r²SCAN": 4.69, "r²SCAN+rVV10": 4.82, "PBEsol": 5.08, "RPBE": 4.18}, {"member": "added N: N from atom 63, with 3 bonds to Mo", "r²SCAN": 7.8, "r²SCAN+rVV10": 7.9, "PBEsol": 8.55, "RPBE": 7.55}, {"member": "added S: S from atom 58, with 3 bonds to Mo", "r²SCAN": 5.96, "r²SCAN+rVV10": 6.17, "PBEsol": 6.54, "RPBE": 5.41}], "agreement": {"margin": 0.1, "all methods": {"on_each_member's_sign": {"agree": 4, "disagree": 0}, "on_each_pair's_order": {"agree": 6, "disagree": 0}}, "r²SCAN+rVV10 against r²SCAN": {"on_each_member's_sign": {"agree": 4, "disagree": 0}, "on_each_pair's_order": {"agree": 6, "disagree": 0}, "mean_difference": 0.13, "mean_absolute_difference_as_percent_of_the_mean_size": 2.3, "mean_absolute_difference_in_changes_between_members_as_percent_of_their_mean_size": 3.2}, "PBEsol against r²SCAN": {"on_each_member's_sign": {"agree": 4, "disagree": 0}, "on_each_pair's_order": {"agree": 6, "disagree": 0}, "mean_difference": 0.525, "mean_absolute_difference_as_percent_of_the_mean_size": 9.4, "mean_absolute_difference_in_changes_between_members_as_percent_of_their_mean_size": 9.9}, "RPBE against r²SCAN": {"on_each_member's_sign": {"agree": 4, "disagree": 0}, "on_each_pair's_order": {"agree": 6, "disagree": 0}, "mean_difference": -0.383, "mean_absolute_difference_as_percent_of_the_mean_size": 6.9, "mean_absolute_difference_in_changes_between_members_as_percent_of_their_mean_size": 9.5}}}]}